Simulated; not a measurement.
{"formula": "CuGeAsS", "space_group": "R3m", "property": "point defect", "of": {"defect": "interstitial H"}, "method": {"name": "HSE06 supercell at one k-point, with the atoms held where r²SCAN left them after a search in PBEsol, and corrected for its size", "program": "VASP 6.6.1, with our DFT code for the band gap and the permittivities, and pydefect 0.10.1 for the correction", "known_error": "Hydrogen's levels were 0.09 eV from measured ones on average in eight semiconductors; those tests had no host whose gap r²SCAN closes."}, "notes": ["Charges from +1 to −1 were calculated, in a supercell of 48 atoms whose images lie 10.2 Å apart. There, at one mean-value k-point, away from Γ, VASP relaxed twelve defect structures with PBEsol, and then, with r²SCAN, the best at each charge that the defect held. A relaxation stops, often at its first step in the second functional, once it is predicted to gain under 4 meV more in the first or 8 meV in the second, and that gain is counted. One that runs out of steps may have up to 50 meV left. The size correction (after Kumagai and Oba) uses a static permittivity of 11.7 to 11.8 by axis, from our DFT code's perturbation theory with r²SCAN. That functional gives this crystal next to no gap, so the permittivity is a rough one, from a coarse k-mesh that avoids the points of high symmetry, and with the response to a field in HSE06.", "A shallow level's depth isn't the hybrid's own, since the model takes its mass and permittivity from the study in r²SCAN.", "The remaining notes are on the crystal's structure and ground state.", "r²SCAN puts Cu's and Ag's filled d levels too high, so such a compound's gap is typically 0.6 to 1.1 eV too narrow, and can close."], "caution": "Some of these results are doubtful; see the notes after them.", "structure": {"cell": {"a": 3.843, "c": 18.811}, "sites": [["Cu", "3a", 0, 0, 0], ["Ge", "3a", 0, 0, 0.4823], ["As", "3a", 0, 0, 0.8728], ["S", "3a", 0, 0, 0.3642]], "relaxed_in": "r²SCAN", "starting_structure": "a calculated one from the Alexandria database"}, "values": {"host_band_gap_eV": 0.39, "stable_charges": [1, 0], "transition_levels": [{"charges": "+1/0", "above_valence_band_eV": 0.37, "below_conduction_band_eV": 0.02, "kind": "shallow donor"}]}, "ground_state": {"method": "r²SCAN", "program": "our DFT code", "energy_above_hull_meV_per_atom": 0, "magnetic_order": "none"}, "notes_on_the_results": {"notes": ["VASP then ran HSE06 on three of the defect's structures and on the perfect cell, with the atoms held. Those are the states that were stable in r²SCAN or might become so, and the hybrid hasn't tested any other charge. The valence-band top is the perfect cell's highest level, moved by r²SCAN's step from its k-point to the true top, and the gap of 0.4 eV is HSE06's by our DFT code.", "As the Fermi level rises through the gap, the defect's charge goes from +1 to 0. (+1/0) is shallow: no deeper state of its electron was found, and a hydrogen-like model with a calculated band mass of 0.2 free-electron masses binds it by roughly 0.02 eV. No negative state was found to be stable in the gap (though the crossing (+1/−1) lies only 0.26 eV inside the conduction band).", "Counting from the valence-band top, the study from r²SCAN's energies, in the same gap, has (+1/0) shallow, about 0.02 eV from the conduction-band bottom by a hydrogen-like model.", "At a charge of +1, it has 1 S at 1.41 Å, and one Cu atom has moved 0.7 Å away from it.", "In HSE06 some of the charge is in a band at a charge of 0, so that state is left out.", "These further numbers aren't settled. A state at a charge of 0 isn't counted, since some of the charge is in a band. If it is counted, then by HSE06's own states, at +1, 0 and −1, (+1/0) lies 0.44 eV inside the conduction band. The energy of so spread an electron depends on the cell. At its one k-point, the perfect crystal's lowest empty level lies 0.77 eV above the conduction-band bottom, and the electron gains up to 0.14 eV by exchange with itself.", "Only its likeliest places were calculated, so a lower one may have been missed. With so narrow a gap in r²SCAN the bands are far from parabolic, so the band mass is rough, and so is a shallow level's depth. Only the nearest neighbours are listed, so longer bonds may be left out.", "In r²SCAN the crystal's bands meet or nearly do, so its step to the valence-band top is rough."]}, "run_times": {"this_property": ["Our DFT code, r²SCAN single point, 2 runs (4 atoms): 3 s (108 k-points) and 12 s (2,916 k-points) on 4 vCPUs (AMD EPYC).", "Our DFT code, HSE06 single point with band energies, 3 runs (4 atoms, 196 k-points): from 29 s to 47 s (both of those: bands at 3 k-points) on 16 vCPUs (AMD EPYC), summing to 1.9 min.", "Our DFT code, HSE06 single point (4 atoms, 196 k-points): 29 s on 16 vCPUs (AMD EPYC).", "Our DFT code, r²SCAN single point with band energies (4 atoms, 256 k-points, bands at 4 k-points): 7 s on 4 vCPUs (AMD EPYC).", "Our DFT code, r²SCAN DFPT permittivity and Born charges with their ground state, stopped by an error (4 atoms, 108 k-points): 6 s on 16 vCPUs (AMD EPYC).", "Our DFT code, HSE06 DFPT permittivity and Born charges with their ground state (4 atoms, 108 k-points): 8.4 min on 16 vCPUs (AMD EPYC).", "Our DFT code, r²SCAN DFPT Γ-point phonons with their ground state (4 atoms, 108 k-points): 3.8 min on 4 vCPUs (AMD EPYC).", "pydefect, finite-size charge corrections, 14 runs: 1 to 3 s each on 4 vCPUs (AMD EPYC), summing to 23 s.", "Its runs, timed or not, include those on the perfect crystal, and the semilocal search for the defect's structures."]}}